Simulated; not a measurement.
{"subject": "Segregation of Sn in place of Ni to the coincidence interface of NiAl(110) with O-terminated α-quartz SiO2(0001)", "series": ["Guests in place of Ni at the coincidence interface of NiAl(110) with O-terminated α-quartz SiO2(0001), in which the guest changes", "Sn in place of Ni at the interfaces of NiAl (CsCl type), in which the other material or the faces that meet changes"], "method": "Plane-wave PAW r²SCAN, at a cutoff of 540 eV, with no spin–orbit coupling, zero-point energy or entropy. The periodic cell has 320 sites and one guest for every 1.74 nm² of the interface, 8.6 Å from its images. Its size is fixed, and its second interface, whose atoms are held, is 12.1 Å away across the NiAl. The learned potential PET-MAD proposed forms at the interface from 114 starts. r²SCAN relaxed 6 of those forms, mostly the likeliest to be lowest. The perfect crystal, in a cell of 128 sites, was searched likewise. Throughout, the perfect crystal included, the guest replaces one Ni atom. It may prefer another sort of site, which isn't compared here. A guest beside a vacancy wasn't tried, and a large one may lie lower there. Nor was it tried on the sites of the SiO2 or inside that, where it may lie lower. Relaxations ran to 0.015 eV/Å, looser than the program's default, on 2 k-points with a Gaussian smearing of 0.25 eV. Each energy is a single point on 14 k-points, at a smearing of 0.15 eV, with a search for lower electronic states, extrapolated to no smearing. In those the program solves a few k-points and interpolates to the rest, which isn't its default, and the search's trials take a coarser mesh. The other cells' meshes are about as dense. The other methods are such single points on r²SCAN's lowest structures, scaled to their own volume of NiAl: PBEsol (510 eV, lengths × 0.9993) and RPBE (510 eV, lengths × 1.0186). Neighbours are an element's atoms up to 1.25 times as far as its nearest. A segregation energy is a form's energy less that of the guest's lowest form in the perfect crystal, so a negative one means that the interface binds it. Whether the guest would dissolve or precipitate isn't tested.", "known_errors": "In our tests on 6 cases at interfaces, twice the area moved the lowest segregation energy by 0.04 eV on average (8% of the mean size, and at most 0.11 eV), and the change in the work of separation by 0.07 eV on average (8% of the mean size, and at most 0.18 eV). Harder searches on other potentials found a form over 0.05 eV lower, in the bulk or at the interface, in none of 20 random cases, and on the faces in 4 of 20. None of those tests had a compound wire or SiO2. ", "lab_check": "Too few measurements could be compared to pass or fail our segregation energies at interfaces. Against the only one, a loosely measured enthalpy at Al's interface with Al₂O₃, r²SCAN bound the guest too weakly, by 57% of the measured size.", "clean_interface": {"method": "r²SCAN", "surface_cells_of_wire_and_partner": [15, 8], "angle_between_their_shortest_lattice_vectors_deg": 30.0, "wire_strain_percent": 0, "partner_principal_strains_percent": [2.9, 0.8], "wire_thickness_A": 12.1, "partner_thickness_A": 10.9, "wire_atoms_in_a_full_layer": 30, "wire_atoms_added_at_the_interface": 4, "wires_outer_layers": [{"atoms": 5, "spacing_from_the_partners_first_layer_A": 0.46}, {"atoms": 29, "spacing_from_the_partners_first_layer_A": 2.39}], "pairs_across_the_interface": {"Al-O": {"shortest_A": 1.72, "within_2.24_A": {"pairs_per_nm2": 14.4, "mean_A": 1.88}}, "Al-Si": {"shortest_A": 2.82}, "Ni-O": {"shortest_A": 2.18, "within_2.28_A": {"pairs_per_nm2": 1.1, "mean_A": 2.21}}, "Ni-Si": {"shortest_A": 3.21}}, "work_of_separation_J_m2": 5.68, "parted_face": "The faces keep the interface's own arrangement or number of atoms, so they aren't both perfect.", "work_of_adhesion_against_a_perfect_face_J_m2": 5.0, "work_of_parting_one_layer_within_the_wire_J_m2": 3.37, "bonds_that_the_partners_bare_face_formed_A": {"O-O": [1.44, 1.61, 1.61, 1.61, 1.61, 1.62, 1.62]}, "partner": "Every layer of it has distorted, by 0.31 to 1.19 Å.", "found_by": "learned potentials' searches over translations and the number of the wire's formula units, with the lowest forms relaxed in r²SCAN. The orientation and termination were chosen, and the interface was kept sharp.", "antisites": "The clean interface already has Ni on sites of the crystal's Al (1.3 to 1.6 Å from the plane). Sites here are named by their atoms in the clean cell. So a guest or vacancy in such an atom's place is really on the other sublattice, and its binding includes that antisite's removal, while the other element in its place restores the crystal's order."}, "in_the_perfect_crystal": [{"form": "in place of Ni", "r²SCAN": {"site_without_the_guest": {"neighbours": "8 Al at a mean 2.48 Å and 6 Ni at a mean 2.86 Å", "Voronoi_volume_A3": 11.7}, "guest_to_neighbours_A": {"Al": [2.68, 2.68, 2.68, 2.68, 2.68, 2.68, 2.68, 2.68], "Ni": [2.83, 2.83, 2.84, 2.84, 2.84, 2.84]}, "guest_Voronoi_volume_A3": 13.7, "largest_move_of_the_host_A": 0.2, "guest_Bader_charge_e": -1.24}}], "at_the_interface": [{"form": "in place of Ni, 1.6 Å from the plane", "such_places_per_nm2": 0.57, "r²SCAN": {"site_without_the_guest": {"neighbours": "5 Ni at a mean 2.43 Å and 5 Al at a mean 2.67 Å", "Voronoi_volume_A3": 14.8}, "guest_off_that_site_A": 0.47, "guest_to_neighbours_A": {"Ni": [2.48, 2.59, 2.63, 2.67, 2.68], "Al": [2.83, 2.9, 2.92, 2.97, 3.17], "O": [3.19, 3.27, 3.42, 3.54, 3.63, 3.8]}, "guest_Voronoi_volume_A3": 18.0, "largest_move_of_the_host_A": 0.63, "guest_Bader_charge_e": -0.02, "segregation_energy_eV": -4.43}}, {"form": "in place of Ni, 1.4 Å from the plane", "such_places_per_nm2": 0.57, "r²SCAN": {"site_without_the_guest": {"neighbours": "4 Al at a mean 2.64 Å and 6 Ni at a mean 2.47 Å", "Voronoi_volume_A3": 12.4}, "guest_to_neighbours_A": {"Al": [2.52, 2.88, 2.92, 2.92, 3.03], "Ni": [2.56, 2.59, 2.63, 2.64, 2.65, 2.65], "O": [3.38, 3.4, 3.57, 3.76, 3.79, 4.08]}, "guest_Voronoi_volume_A3": 15.4, "largest_move_of_the_host_A": 0.44, "guest_Bader_charge_e": -0.56, "segregation_energy_eV": -3.7}}, {"form": "in place of Ni, 1.3 Å from the plane", "such_places_per_nm2": 0.57, "r²SCAN": {"site_without_the_guest": {"neighbours": "6 Al at a mean 2.73 Å and 6 Ni at a mean 2.52 Å", "Voronoi_volume_A3": 13.0}, "guest_to_neighbours_A": {"Ni": [2.53, 2.53, 2.63, 2.64, 2.65, 2.71], "Al": [2.73, 2.91, 2.93, 3.04, 3.06, 3.06], "O": [3.37, 3.45, 3.7, 3.85, 3.9, 4.17]}, "guest_Voronoi_volume_A3": 16.2, "largest_move_of_the_host_A": 0.61, "guest_Bader_charge_e": -0.19, "segregation_energy_eV": -3.64}}, {"form": "in place of Ni, 0.9 Å from the plane", "such_places_per_nm2": 0.57, "r²SCAN": {"site_without_the_guest": {"neighbours": "5 Al at a mean 2.44 Å, 4 Ni at a mean 2.68 Å and 2 O at a mean 2.97 Å", "Voronoi_volume_A3": 14.7}, "guest_off_that_site_A": 0.7, "guest_to_neighbours_A": {"Ni": [2.49, 2.95, 3.07], "O": [2.64, 3.03], "Al": [2.75, 2.81, 2.82, 2.84, 2.93]}, "guest_Voronoi_volume_A3": 19.3, "largest_move_of_the_host_A": 0.34, "guest_Bader_charge_e": -0.25, "segregation_energy_eV": -3.44}}, {"form": "in place of Ni, 1.4 Å from the plane (the roomiest site)", "such_places_per_nm2": 0.57, "r²SCAN": {"site_without_the_guest": {"neighbours": "6 Al at a mean 2.50 Å and 4 Ni at a mean 2.80 Å", "Voronoi_volume_A3": 15.5}, "guest_off_that_site_A": 0.44, "guest_to_neighbours_A": {"Ni": [2.72, 2.79, 2.83, 2.96], "Al": [2.76, 2.82, 2.83, 2.84, 2.86, 2.89], "O": [3.2, 3.47, 3.52, 3.57, 3.7, 3.72, 3.95], "Si": [3.75, 4.1]}, "guest_Voronoi_volume_A3": 18.6, "largest_move_of_the_host_A": 0.37, "guest_Bader_charge_e": -0.64, "segregation_energy_eV": -3.25}}, {"form": "in place of Ni, 1.1 Å from the plane", "such_places_per_nm2": 0.57, "r²SCAN": {"site_without_the_guest": {"neighbours": "5 Al at a mean 2.39 Å, 6 Ni at a mean 2.65 Å and 3 O at a mean 3.41 Å", "Voronoi_volume_A3": 11.9}, "guest_off_that_site_A": 0.69, "guest_to_neighbours_A": {"Ni": [2.48, 2.53, 2.71, 2.95, 2.98], "Al": [2.77, 2.82, 2.85, 3.01, 3.01, 3.3], "O": [2.8, 3.25]}, "guest_Voronoi_volume_A3": 16.7, "largest_move_of_the_host_A": 1.6, "guest_Bader_charge_e": -0.05, "segregation_energy_eV": -2.79}}], "lowest_form": {"segregation_energy_eV": {"r²SCAN": -4.43, "PBEsol": -4.16, "RPBE": -3.96}, "agreement": "The methods agree on the sign. In r²SCAN, PBEsol and RPBE the interface binds the guest. They span 0.47 eV, or 11% of the largest."}, "cohesion": {"method": "The cell is parted between its two materials by 13 Å of vacuum, with a dipole correction, and relaxed. The change in the work of separation is the guest's energy on the faces less that in its lowest form at the interface (Rice and Wang's measure), so a positive one strengthens it and a negative one embrittles it. This is ideal brittle parting, with no plasticity, and it matters only as far as the guest gathers there. r²SCAN relaxed 1 of the potential's forms on the faces. The two materials stay joined at the cell's second interface.", "lab_check": "This sort missed its lab check, of the sign of a guest's effect on adhesion. With the guest in the lowest form that counted on either face, r²SCAN (in some cases r²SCAN+rVV10) had the right sign in 12 of 13 cases where it lowers a measured adhesion, and in 6 of 11 where it raises one (3 of 11 before we found values on oxides' faces unsound, and stopped counting them). With the guest kept on the wire's face those were 9 of 13 and 9 of 11. Most of the measurements are loose, and a bare face can be far more reactive than a real one.", "doubts": ["The bare oxygen-rich face is far more reactive than a real one, and the lowest way of pairing its oxygens wasn't searched for.", "Some of these results are doubtful; see the notes after them."], "with_the_guest_on_the_face_of_the_wire": {"form": "in place of Ni, 1.5 Å beneath the outermost plane of the face of NiAl, though open to the vacuum", "r²SCAN": {"site_without_the_guest": {"neighbours": "5 Ni at a mean 2.51 Å and 5 Al at a mean 2.72 Å"}, "guest_off_that_site_A": 0.62, "guest_to_neighbours_A": {"Ni": [2.52, 2.56, 2.73, 2.85, 2.89], "Al": [2.92, 2.98, 2.99, 3.21, 3.34]}, "largest_move_of_the_host_A": 0.68, "guest_Bader_charge_e": 0.1, "change_in_work_function_eV": 0.01, "segregation_energy_eV": -5.13}, "change_in_work_of_separation_eV_per_guest": {"r²SCAN": -0.7, "PBEsol": -0.7, "RPBE": -0.59}, "at_this_coverage": {"r²SCAN": {"J_m2": -0.06, "percent_of_the_clean_work": -1.1}}, "agreement": "The methods agree on the sign. In r²SCAN, PBEsol and RPBE it lowers the work of this parting, which may not be the easiest. They span 0.11 eV, or 16% of the largest."}, "with_the_guest_on_the_face_of_the_other_material": "No value is given. That parting may be the easier one.", "notes_on_the_results": {"doubts": ["In r²SCAN, PBEsol and RPBE, on the faces, the cell without the guest is magnetic, and the guest can change its moments.", "The clean NiAl parts more easily within itself, so this isn't where the joint would break, and its own atoms may also gain by staying on the other face.", "So its faces are metastable, and the value of a guest that disturbs them is unsure by up to about 1.0 eV."]}}, "structure": {"about": "The lowest form at the interface, relaxed in r²SCAN, in Å, from the guest outwards. The interface is normal to z.", "cell": [[8.591, 0.0, 0.0], [0.0, 20.248, 0.0], [-0.206, -1.118, 22.998]], "atoms": "Sn 0.00 0.00 0.00; Ni 1.54 -1.91 -0.33; Ni -1.41 2.14 -0.39; Ni -1.43 0.18 -2.20; Ni 1.42 2.22 -0.41; Ni 1.52 0.18 -2.20; Al 0.03 -1.87 -2.13; Al -2.89 0.26 0.18; Al 2.91 0.27 0.04; Al 0.09 2.49 1.61; Al 0.03 2.20 -2.28; O -1.42 1.77 2.24; O 2.76 -0.16 1.75; O -2.91 -1.04 1.46; O 1.23 1.86 2.75; O -0.92 -1.31 3.26; Si 2.20 0.63 3.00; O -1.46 -3.23 1.37; Si -2.09 -2.08 2.42; Al 0.05 -3.83 0.31; Al -2.75 -1.87 -2.06; Al 2.97 -1.85 -2.14; Ni -0.04 4.20 -0.07; Al 0.05 0.16 -4.21; Al -2.87 2.20 -2.24; Al 2.95 2.17 -2.24; O 1.54 -0.43 4.05; Ni 1.46 -3.87 -1.96; Ni -1.34 -3.91 -1.99; Ni -4.19 0.13 -1.96; Si 0.09 -1.02 4.51; Ni -4.24 -1.94 -0.19; Ni -1.37 -1.86 -4.13; Ni 1.50 -1.85 -4.13; Si -2.02 2.78 3.32; Al -2.73 -3.97 0.09; Ni -4.28 2.28 -0.24; Al 2.94 -3.89 0.06; O 1.66 -4.37 1.42; Ni 1.48 4.21 -2.14; Ni -1.38 4.22 -2.22; Ni -1.41 2.20 -4.24; Ni 1.51 2.15 -4.25; Al -2.69 4.22 -0.09; Al 2.70 4.27 0.11; Al -2.83 0.16 -4.20; Al 2.96 0.15 -4.18; O 3.59 1.60 3.46; O -0.74 3.78 3.60; Al 3.99 2.85 2.02; O -3.05 -2.91 3.46; O 2.85 4.26 2.05; O -0.51 0.07 5.55; Al 0.08 -3.88 -4.04; O -3.25 3.64 2.78; O -2.58 1.97 4.62; O 0.27 -2.43 5.28; O 2.99 -3.68 3.57; Al 0.06 4.21 -4.20; Al -0.37 5.71 1.74; Ni -4.18 -3.87 -2.01; Ni -1.30 -5.94 -0.23; Si 2.16 -4.92 2.91; Ni -4.20 -1.89 -4.13; Ni 1.47 -6.00 -0.15; Al -2.76 -3.89 -4.05; Al 0.09 -5.91 -2.08; Al 2.92 -3.88 -4.03; O 0.22 2.66 5.74; Si 0.20 4.02 4.92; Ni 4.30 4.23 -2.09; Ni -1.36 0.16 -6.27; Ni 1.49 0.14 -6.24; Ni -4.25 2.19 -4.31; Ni -1.40 6.29 -0.32; O 0.81 -5.24 3.72; Ni 1.41 6.32 -0.20; Al 0.06 -1.86 -6.22; O 1.68 4.46 4.43; Al 0.07 6.21 -2.16; Al -2.84 4.22 -4.18; Al 2.90 4.20 -4.16; Si 2.28 5.33 3.18; Si -4.15 1.69 4.90; Al 0.06 2.17 -6.28; Si -0.20 1.32 6.54; O 1.12 6.18 2.51; Al -2.78 -5.92 -2.07; O 4.17 0.26 5.50; Al 2.92 -5.92 -2.05; Al -2.75 -1.86 -6.19; Si -4.24 -3.46 4.44; Al 2.92 -1.86 -6.16; O -1.53 6.34 2.86; Al 2.90 6.24 -2.07; Al -2.84 6.23 -2.19; Al -2.80 2.16 -6.29; Ni -4.23 -5.90 -0.20; Al 2.89 2.15 -6.31; Si -0.23 -3.49 6.39; Ni -1.34 -5.92 -4.04; Ni 1.49 -5.90 -4.06; Ni -1.31 -3.90 -6.06; O 4.09 -2.37 5.60; Ni 1.45 -3.87 -6.06; O 3.08 -6.22 2.85; Ni -4.17 6.26 -0.23; O 3.85 2.88 5.79; O -1.57 -6.36 3.75; Si -0.27 -5.97 4.63; Ni -4.22 0.14 -6.28; O -0.68 -4.90 5.76; Ni -1.38 4.19 -6.20; O 1.10 1.05 7.45; Ni 1.51 6.23 -4.12; Ni 1.48 4.19 -6.20; Ni -1.37 6.27 -4.15; O -1.55 1.55 7.41; Si 4.15 -1.02 6.47; O -0.51 5.19 5.75; O -1.56 -2.98 7.14; Al 0.10 -7.94 -0.02; O 2.82 -0.94 7.38; O -3.09 -0.91 7.35; O 3.44 6.31 3.72; O -3.95 -4.87 5.20; Al 0.09 0.15 -8.27; Al 0.01 8.27 -0.20; Ni -4.22 -5.89 -4.04; Ni -4.19 -3.90 -6.03; Ni 1.47 -7.92 -2.11; Ni -1.37 -7.95 -2.10; O 0.97 -3.69 7.43; Al -2.83 -7.93 0.17; Al 0.10 -5.93 -6.09; Ni 2.95 -7.97 -0.20; O -3.21 -7.68 2.04; Si 2.19 0.23 8.31; O -3.70 5.35 5.62; Ni 4.29 6.23 -4.11; Ni 4.31 4.19 -6.18; Al 3.56 -7.61 1.96; Ni -1.43 8.26 -2.14; Ni 1.58 8.28 -2.02; Si -2.12 -1.89 8.19; Ni 1.45 -1.88 -8.34; Si -1.96 7.80 3.26; Ni -1.27 -1.88 -8.43; Si -2.15 -7.80 3.30; Al 0.06 6.23 -6.16; Al -2.80 0.13 -8.31; Al -2.73 8.33 0.24; Al 3.00 8.24 0.35; Ni -1.31 2.17 -8.41; Al 2.95 0.12 -8.28; Ni 1.41 2.20 -8.47; Si -4.23 4.19 6.61; Al -2.76 -5.92 -6.06; O -2.96 3.80 7.51; Al 2.90 -5.91 -6.04; Al 0.06 -7.95 -4.12; O -0.85 -1.20 8.90; Si -2.09 2.75 8.36; O 0.32 -7.31 5.34; Al 0.07 -3.91 -8.19; Al -2.83 6.22 -6.13; Ni -4.18 -7.92 -2.12; Al 0.09 8.26 -4.10; Al 0.03 4.24 -8.20; Al 2.90 6.22 -6.18; O -0.98 -8.78 2.91; O -2.34 8.78 2.01; Al 2.91 -3.90 -7.94; Al -2.70 -3.93 -8.01; Si -0.29 6.45 6.73; O 3.10 4.71 7.44; Si -4.22 6.73 4.95; Al -2.77 -7.94 -4.10; Ni -4.21 -1.91 -8.16; Al 2.93 -7.92 -4.09; O -3.02 7.72 4.47; O 2.99 -5.38 7.24; Ni -4.25 8.28 -1.97; O 3.45 1.11 8.83; O -0.67 8.80 3.69; O -0.75 3.45 8.91; Al -2.85 4.19 -8.13; O 3.26 8.81 2.06; Si 4.16 -5.97 6.31; Si 2.08 -4.49 8.26; Ni 4.35 2.15 -8.34; Al -2.85 8.26 -4.10; Al 2.89 4.20 -8.21; Al 2.92 8.27 -4.06; O 0.26 7.72 5.89; O 1.46 -0.30 9.63; O 3.56 -7.32 5.60; O 0.81 6.06 7.82; Ni -1.31 -9.90 -0.29; O -2.99 -8.45 4.52; O 2.99 -3.35 8.99; Ni -1.25 -5.91 -8.06; Ni 1.43 -9.99 -0.11; O -3.14 -6.37 7.18; O -3.04 -2.52 9.33; Ni -1.36 -7.96 -6.17; Ni 1.47 -7.97 -6.14; O 3.25 -9.02 3.44; Al 0.11 -9.97 -2.15; O -1.71 6.83 7.40; Si 0.08 -0.91 10.19; Ni 1.51 -5.95 -8.19; Al -0.71 10.02 2.04; Ni -1.35 0.01 -10.17; Si 2.09 5.37 8.51; Ni 1.60 0.15 -10.17; O 1.10 -10.04 2.05; Si 0.35 9.02 4.97; O -3.01 2.30 9.60; Ni -1.38 8.25 -6.10; O 1.83 9.21 4.35; O 3.61 7.61 6.08; Ni -1.41 6.24 -8.19; Ni 1.52 8.25 -6.16; Ni 1.45 6.28 -8.25; Si 2.38 9.80 2.93; Al 2.90 -9.91 -2.03; O 1.63 4.23 9.54; Al -2.81 -9.96 -2.11; Si 0.09 -8.46 6.45; Si 4.07 -8.69 4.91; Ni 4.31 -5.90 -7.94; Ni -4.20 -9.95 -0.23; Al -2.87 -1.94 -10.26; Ni -4.18 -7.93 -6.08; Ni 1.76 -4.02 -9.92; O -1.15 -6.02 8.95; Si 0.18 3.81 10.17; Al 3.01 -2.02 -10.25; Al 0.04 2.41 -10.64; Al 0.11 -2.18 -10.69; O 1.36 -5.41 9.37; Al -2.76 2.18 -10.36; Ni -1.59 -4.03 -10.11; Ni -1.56 4.30 -10.01; Al 2.90 2.28 -10.37; O -1.21 -8.13 7.35; Si -2.10 -7.08 8.19; Ni 1.44 4.45 -10.06; Ni 4.30 8.25 -6.09; Si -4.28 1.47 10.15; Ni -1.36 10.25 -4.10; Ni 4.31 0.25 -10.27; Ni 4.34 6.19 -8.20; Ni 1.52 10.29 -4.11; O -0.74 0.07 11.20; Si -4.25 -3.42 9.86; O 0.59 -2.13 11.13; Ni 4.38 -4.00 -9.72; O 1.42 -8.56 7.37; Al 0.04 -7.97 -8.17; O -0.13 -9.92 5.77; O 0.44 2.56 11.18; Al 0.03 8.29 -8.06; Al 2.99 -7.92 -7.99; Si -0.05 -5.77 10.13; O -3.77 -4.94 9.88; O -3.63 0.30 11.10; Ni -4.20 4.26 -10.05; Al -2.77 -7.88 -8.20; O 2.82 6.58 9.28; Si -2.37 7.80 8.50; Al -2.86 8.22 -8.01; Ni -2.80 -6.07 -9.81; Ni -4.26 10.31 -4.08; Al 0.01 -6.07 -10.23; O 3.35 2.21 11.25; Si 3.86 8.99 6.86; Al 0.07 10.27 -6.15; O -0.55 -4.56 11.10; Al 2.98 8.29 -8.23; O -0.49 5.04 10.94; Al -0.12 6.40 -10.33; O 4.02 -9.97 5.87; O -3.39 8.85 7.79; O -3.19 6.95 9.60; Al -2.81 10.28 -6.09; O 2.50 9.26 7.71; Al 2.94 10.28 -6.11; Al 3.16 -6.04 -10.31; Al 2.94 6.36 -10.24; O 4.08 -2.80 11.39; Al -2.93 6.42 -10.28; O -2.92 -7.93 9.31; O -1.12 8.52 9.26; Ni 1.70 -7.99 -9.86; Si 1.98 -9.63 8.44; Ni 1.34 8.23 -9.97; Si 3.97 6.86 10.35; Ni -1.46 8.40 -9.87; O 0.12 -7.09 11.04; Al -3.61 -5.89 11.28; Ni -1.47 10.30 -8.18; Ni 1.59 10.28 -8.19; O 3.27 -9.05 9.18; O 4.04 5.60 11.42; Ni 4.19 -8.22 -9.95; O 3.79 -7.24 10.95; O 0.77 -9.96 9.45; Ni -4.21 10.33 -8.07; Si -0.14 9.26 10.28; Si -4.16 -8.52 10.15; Ni -3.84 8.89 -9.99; O 0.90 8.48 11.32; O 3.63 8.21 11.17; Al 0.10 10.36 -10.07; Al -2.48 -9.50 -10.65; Al 2.73 10.19 -10.70; O -3.64 -9.62 11.20; O -1.08 -10.32 11.46"}, "run_times": ["relaxations with the learned potential PET-MAD, which propose the guest's sites, 3 runs (128 to 320 atoms): 53 to 2,761 s each on 16 vCPUs (AMD EPYC, Intel Xeon).", "r²SCAN relaxation, 2 runs (128 atoms): 140 to 145 s each on 8 vCPUs (AMD EPYC, AMD EPYC 9755).", "r²SCAN single point, with a search for lower electronic states, in the DFT code, 9 runs (128 to 320 atoms): 41 to 448 s each on one H100.", "PBEsol stresses of the perfect crystal, for its lattice, in the DFT code (2 atoms): 5 s on 16 vCPUs (AMD EPYC).", "PBEsol single point, with a search for lower electronic states, in the DFT code, 3 runs (128 to 320 atoms): 21 to 135 s each on one H100.", "PBEsol single point, with a search for lower electronic states, in the DFT code, 3 runs (128 to 320 atoms): 19 to 124 s each on one H200.", "RPBE stresses of the perfect crystal, for its lattice, in the DFT code (2 atoms): 7 s on 16 vCPUs (AMD EPYC).", "RPBE single point, with a search for lower electronic states, in the DFT code, 4 runs (128 to 320 atoms): 23 to 164 s each on one H100.", "r²SCAN relaxation, 2 runs (320 atoms): 22 to 61 s each on one H200.", "r²SCAN relaxation, 11 runs (320 atoms): 16 to 94 s each on one H100.", "r²SCAN single point, with a search for lower electronic states, in the DFT code, 2 runs (320 atoms): 98 to 514 s each on one H200.", "RPBE single point, with a search for lower electronic states, in the DFT code, 2 runs (320 atoms): 40 to 150 s each on one H200."]}